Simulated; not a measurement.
{"formula": "C12H8CuN4O2", "space_group": "P2_1", "property": "magnetic ground state among collinear orders", "method": {"name": "r²SCAN+rVV10", "program": "dft", "known_error": "On insulators without a U in our tests, it told rightly whether a magnet has a net moment or is an antiferromagnet in 124 of 135, missed measured ordered moments by 0.4 μB on average, and gave an order to 9 of 22 that really have none. Its competing phases and elements may have used any of our builds. Put on one zero, their energies agreed within 0.13 meV per atom in nine of ten, but about one magnetic run in fifty ended in another state."}, "notes": ["The moments are spins alone, and a site's is that within a sphere whose radius is about 0.4 of its atom's shortest bond.", "A label such as O1 counts that element's sites, in the structure's order.", "r²SCAN makes azides too stable beside N₂. So an azide can seem stable though the real one would release energy by giving off N₂.", "r²SCAN binds monovalent Cu in oxides too weakly against divalent Cu and the metal, by about 0.1 eV for each Cu atom in our test against measurement. So it makes Cu₂O unstable against CuO and Cu, though the real one is stable.", "Without a U, the gap in r²SCAN+rVV10 of a compound with moments on an open d shell can be several times too narrow."], "caution": "Some of these results are doubtful; see the notes after them.", "structure": {"cell": {"a": 8.358, "b": 6.27, "c": 11.516, "beta": 109.5}, "sites": [["Cu", "2a", 0.0126, -0.004, 0.0105], ["C", "2a", 0.1295, 0.2279, 0.8386], ["C", "2a", 0.1264, 0.0689, 0.6387], ["C", "2a", 0.1582, 0.081, 0.5281], ["C", "2a", 0.1721, 0.2364, 0.7229], ["C", "2a", 0.1688, 0.1762, 0.2772], ["C", "2a", 0.2399, 0.2595, 0.5007], ["C", "2a", 0.2533, 0.4153, 0.6964], ["C", "2a", 0.2765, 0.2719, 0.3843], ["C", "2a", 0.2878, 0.4253, 0.587], ["C", "2a", 0.3381, 0.2721, 0.1645], ["C", "2a", 0.4189, 0.3783, 0.3754], ["C", "2a", 0.4499, 0.3784, 0.2645], ["O", "2a", 0.1029, 0.047, 0.8763], ["O", "2a", 0.1222, 0.4053, 0.8886], ["N", "2a", 0.1531, 0.7319, 0.0542], ["N", "2a", 0.1982, 0.1757, 0.1703], ["N", "2a", 0.2894, 0.7326, 0.0388], ["N", "2a", 0.4207, 0.7326, 0.0283], ["H", "2a", 0.0664, 0.9292, 0.6611], ["H", "2a", 0.0519, 0.0996, 0.2759], ["H", "2a", 0.1224, 0.9485, 0.464], ["H", "2a", 0.2891, 0.5447, 0.7625], ["H", "2a", 0.3495, 0.5657, 0.5671], ["H", "2a", 0.3604, 0.2656, 0.0771], ["H", "2a", 0.4403, 0.9579, 0.7452], ["H", "2a", 0.5069, 0.4557, 0.4556]], "relaxed_in": "r²SCAN+rVV10", "starting_structure": "a measured one from the Crystallography Open Database"}, "values": {"magnetic_order": "ferromagnetic", "kind_of_order_is_decided_in_this_method": false, "net_moment_μB_per_formula_unit": 1.0, "magnetisation_T": 0.041, "site_moments_μB": {"Cu": 0.62, "O1": 0.05, "O2": 0.04, "N1": 0.06, "N4": 0.06}, "list_of_orders": [{"order": "spins opposed in none of the Cu–Cu pairs at 3.15 Å, all at 8.36 Å and none at 11.52 Å", "energy_meV_per_magnetic_atom": -0.4}, {"order": "spins opposed in none of the Cu–Cu pairs at 3.15 Å, all at 8.36 Å and all at 11.52 Å", "energy_meV_per_magnetic_atom": -0.4}, {"order": "parallel spins", "energy_meV_per_magnetic_atom": 0}, {"order": "spins opposed in none of the Cu–Cu pairs at 3.15 Å, none at 8.36 Å and all at 11.52 Å", "energy_meV_per_magnetic_atom": 0.0}, {"order": "spins opposed in all of the Cu–Cu pairs at 3.15 Å, none at 8.36 Å and none at 11.52 Å", "energy_meV_per_magnetic_atom": 19.9}]}, "ground_state": {"method": "r²SCAN+rVV10", "program": "dft", "energy_above_hull_meV_per_atom": 289}, "notes_on_the_results": {"notes": ["By their coarse meshes of k-points, the list's energies can be several meV off.", "Its volume ends 5% smaller than in the measured structure from which it began. The calculation leaves out thermal and zero-point expansion.", "The magnetic order is undecided, since the lowest states are too close to rank with confidence. One of them has opposed spins and no net moment, and the values are for another.", "No state is clearly lower than this one, of those found from 13 collinear starts. The list's distances and energies, per Cu, are from rougher runs with fewer k-points, on the structure relaxed from parallel spins. With the full k-points, and relaxed only where that promised a gain, the best other state lies 0.4 meV per Cu lower. That is so slight that parallel spins are shown by convention. The gap depends on the order: in r²SCAN+rVV10 and on the same k-points, another state, with opposed spins and no net moment, has a gap that is 0.09 eV wider. The list leaves out further states, from +9.8 up."]}}